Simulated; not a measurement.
{"formula": "Ca4MgZn2", "space_group": "R-3m", "property": "plasma frequency and Fermi velocity", "method": {"name": "r²SCAN", "program": "The DFT code and BoltzTraP2 26.3.1", "known_error": "In our tests on 28 metals, its plasma frequencies missed the measured ones by 13% in the median and were mostly too high, most of all in the magnets Fe and FeSn, at 1.7 and 2.6 times the measured."}, "notes": ["BoltzTraP2 interpolated the bands from 826 irreducible k-points. The sums over the Fermi surface are at 300 K, without spin–orbit coupling. The plasma frequency is Drude's, unscreened. All electrons are taken to have one mean free path λ, which isn't calculated. Correlations that make electrons heavier are left out."], "values": {"plasma_frequency_eV": 2.93, "rms_fermi_velocity_1e5_m_per_s": 3.9, "resistivity_times_mean_free_path_1e-16_ohm_m2": 25.2, "lowest_plasma_frequency_eV": 2.78, "highest_plasma_frequency_eV": 3.2, "resistivity_times_mean_free_path_along_best_axis_1e-16_ohm_m2": 22.2, "resistivity_times_mean_free_path_along_worst_axis_1e-16_ohm_m2": 27.1}, "structure": {"cell": {"a": 5.315, "c": 25.147}, "sites": [["Ca", "6c", 0, 0, 0.1302], ["Ca", "6c", 0, 0, 0.3838], ["Mg", "3a", 0, 0, 0], ["Zn", "6c", 0, 0, 0.2577]], "relaxed_in": "r²SCAN", "starting_structure": "a calculated one from the Alexandria database"}, "ground_state": {"method": "r²SCAN", "program": "dft", "energy_above_hull_meV_per_atom": 68, "magnetic_order": "none"}, "notes_on_the_results": {"notes": ["The plasma frequency is 2.78 eV in the ab plane and 3.20 along c, with a root mean square of 2.93. On their own k-mesh, these sums have 0.63 states per eV and atom at the Fermi level.", "The resistivity times λ is 27.1 × 10⁻¹⁶ Ω m² in the ab plane and 22.2 along c, with a harmonic mean of 25.2."]}, "run_times": {"this_property": ["r²SCAN single point with band energies (7 atoms, 256 k-points, bands at 48 k-points): 13 s on 4 vCPUs (AMD EPYC).", "r²SCAN single point with band energies, 6 runs (7 atoms, 256 k-points): from 8 s (bands at 290 k-points) to 14 s (bands at 826 k-points) on 16 vCPUs (AMD EPYC), summing to 60 s.", "BoltzTraP2, band interpolation and Boltzmann transport, 4 runs (7 atoms, 7 bands): from 3 s (48 irreducible k-points) to 8 s (826 irreducible k-points) on 4 vCPUs (Intel Xeon), summing to 20 s.", "Together these used 18 vCPU-minutes."]}}